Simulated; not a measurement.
{"formula": "LaAg2In2", "space_group": "I4/mmm", "property": "relaxed structure and formation energy", "method": {"name": "r²SCAN", "program": "dft", "known_error": "On alloys and other crystals with few anions or none in our tests, it missed measured formation enthalpies by 0.05 eV per atom and volumes by 1.5% on average. Its competing phases and elements may have used any of our builds. Put on one zero, their energies agreed within 0.13 meV per atom in nine of ten, but about one magnetic run in fifty ended in another state."}, "notes": ["The hull is built from a list of measured and predicted phases of these elements, in the same method. Most of those were relaxed by a learned potential and then loosely by DFT, which in a few left the potential's cell as it was.", "In our tests the cohesive energies of 22 transition metals missed by 0.4 eV per atom on average, and a compound carries its elements' errors in proportion.", "The states at the Fermi level are averaged over about 0.1 eV.", "The formation energy is relative to double hcp La, fcc Ag and tetragonal In.", "Our list of phases has no other structure of this formula, so none was compared."], "values": {"formation_energy_eV_per_atom": -0.376, "energy_above_hull_meV_per_atom": 39, "cohesive_energy_eV_per_atom": 3.27, "band_gap_eV": 0.0, "states_at_fermi_level_per_eV_per_atom": 0.55, "unenhanced_sommerfeld_coefficient_mJ_per_K2_per_mol_of_atoms": 1.3, "density_g_per_cm3": 7.85, "volume_Å3_per_atom": 24.71, "magnetic_order": "none", "dimensions_of_bonding": 3, "is_polar": false, "nearest_neighbours_Å": {"Ag–In": 2.74, "La–In": 3.6}, "neighbours": {"La": "8 In at 3.60 Å and 8 Ag at 3.65 Å", "Ag": "4 In at 2.74 Å, 4 Ag at 3.33 Å and 4 La at 3.65 Å [distorted cuboctahedron]", "In": "4 Ag at 2.74 Å, 1 In at 2.75 Å and 4 La at 3.60 Å"}, "lowest_mixture_of_other_formulas": [{"formula": "La3Ag4In7", "space_group": "C2/m", "share_of_atoms": 0.7, "formation_energy_eV_per_atom": -0.469, "structure_is_from": "Alexandria"}, {"formula": "LaAg4In", "space_group": "F-43m", "share_of_atoms": 0.3, "formation_energy_eV_per_atom": -0.29, "structure_is_from": "Alexandria"}], "energy_above_that_mixture_meV_per_atom": 39}, "structure": {"cell": {"a": 4.713, "c": 11.126}, "sites": [["La", "2a", 0, 0, 0], ["Ag", "4d", 0, 0.5, 0.25], ["In", "4e", 0, 0, 0.3765]], "relaxed_in": "r²SCAN", "before_relaxation": {"source": "a calculated one from the Alexandria database", "space_group": "I4/mmm", "cell": {"a": 4.731, "c": 11.242}, "sites": [["La", "2a", 0, 0, 0], ["Ag", "4d", 0, 0.5, 0.25], ["In", "4e", 0, 0, 0.3776]]}}, "notes_on_the_results": {"notes": ["DFT reaches this structure both by itself and after a learned potential has taken the relaxation's first steps. No distortion of lower symmetry was looked for, except any that an order of spins or orbitals brings, so the crystal may be unstable against one.", "No lower state came from starting with parallel or opposed spins."]}, "run_times": {"relaxation_and_ground_state": ["The learned potential PET-MAD, first guess at the structure, which DFT may not use (5 atoms): 12 s on 4 vCPUs (AMD EPYC).", "r²SCAN single point, 9 runs: from 5 s (5 atoms, 256 k-points, light settings) to 14 s (10 atoms, 128 k-points, spin-polarised, light settings) on 4 vCPUs (AMD EPYC), summing to 77 s.", "r²SCAN single point (10 atoms, 128 k-points, spin-polarised, light settings): 9 s on 16 vCPUs (AMD EPYC).", "r²SCAN relaxation, 3 runs (5 atoms): from 7 s (128 k-points, 4 steps) to 13 s (400 k-points, 5 steps) on 4 vCPUs (AMD EPYC), summing to 31 s.", "r²SCAN relaxation (5 atoms, 864 k-points, 5 steps): 10 s on 16 vCPUs (AMD EPYC).", "r²SCAN single point with band energies (5 atoms, 400 k-points, bands at 153 k-points): 9 s on 4 vCPUs (AMD EPYC).", "Together these used 14 vCPU-minutes."]}}